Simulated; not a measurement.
{"step": "H in the N vacancy → the vacancy + H on a nearby anion, in a cell of charge +2", "site": "a vacancy of N", "place": "0.7 Å into the Al₀.₂₅Ga₀.₇₅N from interface 2, the N face, (000-1), of Al₀.₂₅Ga₀.₇₅N under SiO₂", "stack": "SiO₂ on the polar faces of Al₀.₂₅Ga₀.₇₅N", "series": ["the reactions of one N vacancy (at N11, a vacancy of N) in a stack of SiO₂ on the polar faces of Al₀.₂₅Ga₀.₇₅N, by the reagent"], "model": "The clean cell has 266 atoms and is 11.5 × 11.5 Å in the plane. It repeats 12 Å of Al₀.₂₅Ga₀.₇₅N and 13 Å of amorphous SiO₂, with no vacuum. In the plane the Al₀.₂₅Ga₀.₇₅N has r²SCAN's lattice constant of GaN (a = 3.184 Å). About a quarter of each plane's cations are Al, at random, but its band edges are an ordered alloy's. The film is one small, fully bonded network of about 2.3 g/cm³, which stands in for the glass. Interface 1 has nine Ga–O and three Al–O bonds to the film. Interface 2 has seven N–Si and four N–Ga bonds to the film, with four Ga atoms in the film beside it. Both faces' bonding was chosen by counting electrons, to fill every bond and to offset the crystal's polarisation. The cell has one threefold Al atom and three threefold O atoms. The cell began with the bonds of a model of SiO₂ on the polar faces of GaN. That is one of 48 networks that were annealed by switching bonds under a model of springs, with six H atoms on chosen sorts of site. The learned potential PET-MAD relaxed the lowest, and r²SCAN chose among eight for a low energy, a clean gap, a small field in the channel and a usual density. The cell was aged until 47 anneals and pushes with PET-MAD proposed nothing that r²SCAN put 0.01 eV lower. r²SCAN then relaxed its atoms and its period. A real interface has many local structures, and this is only one.", "method": "Plane-wave PAW DFT in our DFT code, with waves that fade out about a cutoff of 510 eV and end at 561, the one k-point (¼, ¼, ¼) and 0.01 eV of Gaussian smearing. A model of springs sketched routes for this step, with its possible partners and the sides from which they meet. A learned potential followed those, and proposed 4 routes. The meta-GGA r²SCAN took a single point at each one's top, and relaxed the ends of the lowest 2, with all atoms free in a fixed lattice. It ran a climbing-image nudged elastic band of five inner images on 1 of them. That path dipped under an end, so it was run again from the dip. The screened hybrid HSE06 then relaxed that route's ends and band again. The values in the double range-separated hybrid HISS are single points on HSE06's structures. A charge's periodic images are removed by this study's own solution of Komsa and Pasquarello's model for layered dielectrics. A band edge is the bulk's in the same functional, lined up by the potential in its layer. Every functional's start, top and end were solved with a search for lower electronic states. This is one step at one site of one model, and another mechanism can be lower. The energies have no vibrations, tunnelling or temperature.", "known_errors": "Against 10 measured activation energies of H₂'s reaction with dangling bonds and of the H's loss, with zero-point terms, HSE06 was 0.35 eV off on average (16% of their size). That missed our marks, but beat predicting no change between like cases. The others' mean misses were: HISS 0.36 eV (17%), r²SCAN 0.39 eV (18%). At the Si and Ge of a channel, its barriers counted from H₂ in the gas were on average 0.33 eV too low (21%), and its energies to free an H atom 0.48 eV too high (18%). Some of the measured barriers count from H₂ dissolved in the oxide, which could move that first error by 0.1 eV (6%) either way. Those are all in Si, SiGe, SiC or SiO₂, and no other material's, passivant's or step's energy was checked. In 162 cases drawn at random, a wider search from another seed found a top over 0.1 eV lower in r²SCAN for 11, by up to 1.05 eV (65% of its barrier). In 124 cases, VASP's r²SCAN barrier on the same structures differed by 0.01 eV on average (0.9%).", "notes": ["In HSE06 and r²SCAN an atom over 5 Å away moves by over 0.4 Å between the ends, so the energies may include a change in the stack itself.", "In r²SCAN another route's end, with the products placed otherwise, lies 0.24 eV under this one's, so the barrier from there is that much higher."], "conventions": "The reaction energy is the end's less the start's. Each is this route's own local minimum, with the reactants or the products side by side, and their lowest form can lie well under it. Atoms keep their numbers in the clean stack, but for added ones and the site's own H, which follow those, and z runs across the layers. Each near atom is given in one periodic image, so a bond may cross the cell's edge. An IAO charge is an atom's charge in our DFT code's intrinsic atomic orbitals. This thin cell's gap is wider than the bulk's, so it can hold a carrier on atoms that it would leave in a thick layer.", "bonds_in_HSE06": {"broken": ["N8–Ga169", "Al23–H267", "Si206–H267"], "formed": ["N8–H267", "Al23–Si206"]}, "barrier_eV": {"HSE06": 1.53, "HISS": 1.69, "r²SCAN": 1.63}, "reverse_barrier_eV": {"HSE06": 1.58, "HISS": 1.68, "r²SCAN": 1.5}, "reaction_energy_eV": {"HSE06": -0.05, "HISS": 0.01, "r²SCAN": 0.13}, "agreement_of_the_functionals": {"spread_of_the_barrier": "0.16 eV, or 10% of HSE06's barrier", "all_give_the_reaction_energy_one_sign": false}, "paths": {"HSE06": {"distance_along_it_angstrom": [0.0, 0.85, 1.74, 2.68, 3.73, 4.72, 5.72], "uncorrected_energy_eV": [0.0, 0.29, 0.37, 1.51, 0.49, -0.01, -0.11], "lengths_angstrom": {"N8–Ga169": [2.05, 2.03, 2.02, 2.2, 2.91, 3.11, 3.17], "N8–H267": [2.66, 2.42, 2.07, 1.26, 1.01, 1.01, 1.01], "Al23–Si206": [3.0, 2.92, 2.89, 2.53, 2.39, 2.49, 2.53], "Al23–H267": [1.73, 1.64, 1.61, 1.67, 2.16, 2.3, 2.32], "Si206–H267": [1.61, 1.54, 1.45, 1.76, 2.44, 2.7, 2.75], "O251–H267": [2.45, 2.42, 2.25, 2.18, 2.25, 2.29, 2.27]}}, "r²SCAN": {"distance_along_it_angstrom": [0.0, 0.91, 1.83, 2.68, 3.75, 4.71, 5.68], "uncorrected_energy_eV": [0.0, 0.33, 0.48, 1.61, 0.68, 0.15, 0.08], "lengths_angstrom": {"N8–Ga169": [2.05, 2.02, 2.03, 2.19, 2.91, 3.1, 3.15], "N8–H267": [2.66, 2.4, 2.0, 1.25, 1.01, 1.01, 1.01], "Al23–Si206": [3.0, 2.92, 2.86, 2.53, 2.4, 2.51, 2.54], "Al23–H267": [1.73, 1.63, 1.61, 1.67, 2.18, 2.31, 2.33], "Si206–H267": [1.61, 1.53, 1.45, 1.78, 2.46, 2.72, 2.76], "O251–H267": [2.45, 2.42, 2.22, 2.17, 2.23, 2.28, 2.26]}}}, "hydrogen's_vibrations_in_r²SCAN": {"moving_atoms_with_all_others_held": ["H267"], "harmonic_modes_per_cm": {"start": [836, 1087, 1890], "top": ["976i", 990, 1821], "end": [843, 978, 3423]}, "zero_point_energy_to_add_eV": {"barrier": {"H": -0.062, "D": -0.044}, "reverse_barrier": {"H": -0.151, "D": -0.107}, "reaction_energy": {"H": 0.089, "D": 0.063}}}, "rates": {"about": "Estimates as (kT/h) exp(−barrier/kT), with any zero-point term above, and with no entropy or tunnelling. They are for atoms that already lie as at that end, so the supply of a reactant isn't in them. A barrier under 0.15 eV has none, nor has a path with no top between its ends, or an end that is held or that lies over a dip. The isotope ratio is from the harmonic partition functions of the modes above. An error of 0.1 eV is a factor of 18 at 125 °C, and of 6 at 400 °C.", "forward at 125 °C": {"log10_per_second": {"HSE06": -5.7, "HISS": -7.7, "r²SCAN": -6.9}, "spread_in_decades": 2.0, "rate_over_that_with_D_for_every_moving_H": 1.8}, "forward at 400 °C": {"log10_per_second": {"HSE06": 2.2, "HISS": 1.0, "r²SCAN": 1.4}, "spread_in_decades": 1.2, "rate_over_that_with_D_for_every_moving_H": 1.6}, "reverse at 125 °C": {"log10_per_second": {"HSE06": -5.2, "HISS": -6.4, "r²SCAN": -4.2}, "spread_in_decades": 2.2, "rate_over_that_with_D_for_every_moving_H": 3.9}, "reverse at 400 °C": {"log10_per_second": {"HSE06": 2.4, "HISS": 1.7, "r²SCAN": 3.0}, "spread_in_decades": 1.3, "rate_over_that_with_D_for_every_moving_H": 2.4}}, "electrons_in_HSE06": {"gap of Al₀.₂₅Ga₀.₇₅N, eV": 3.72, "start": {"iao_charges": {"H267": -0.25, "Si206": 1.72, "Al23": 1.03, "Ga24": 0.89, "Ga27": 0.91, "O251": -0.85}, "localised orbitals over the valence edge of Al₀.₂₅Ga₀.₇₅N": [{"eV": 3.03, "spin": "both", "filling": 0.0, "largest_shares": {"Ga27": 0.23, "H267": 0.15, "N42": 0.07, "Ga24": 0.07}}]}, "top": {"iao_charges": {"H267": 0.16, "Si206": 1.38, "Al23": 0.91, "Ga24": 0.9, "Ga27": 0.91, "O251": -0.87}, "localised orbitals over the valence edge of Al₀.₂₅Ga₀.₇₅N": [{"eV": -0.26, "spin": "both", "filling": 1.0, "largest_shares": {"N8": 0.15, "H267": 0.15, "Si206": 0.13, "O160": 0.08}}, {"eV": 4.14, "spin": "both", "filling": 0.0, "largest_shares": {"Al23": 0.08, "O160": 0.05, "H267": 0.04, "Ga24": 0.03}}]}, "end": {"iao_charges": {"H267": 0.29, "Si206": 1.4, "Al23": 0.74, "Ga24": 0.86, "Ga27": 0.86, "O251": -0.88}, "localised orbitals over the valence edge of Al₀.₂₅Ga₀.₇₅N": [{"eV": -0.63, "spin": "both", "filling": 1.0, "largest_shares": {"Si206": 0.14, "Al23": 0.1, "O160": 0.05, "O152": 0.04}}, {"eV": 2.95, "spin": "both", "filling": 0.0, "largest_shares": {"Ga27": 0.31, "Si206": 0.1, "N42": 0.07, "Al23": 0.06}}]}}, "ends_in_HSE06": {"start": [{"atom": "H267", "bonds_angstrom": {"Si206": 1.611, "Al23": 1.731}, "bond_angles_degrees": [128.0]}, {"atom": "Si206", "bonds_angstrom": {"O246": 1.582, "O160": 1.586, "O251": 1.592, "H267": 1.611}, "bond_angles_degrees": [87.8, 99.8, 108.5, 109.3, 119.4, 124.6]}, {"atom": "Al23", "bonds_angstrom": {"H267": 1.731, "N8": 1.826, "N38": 1.855, "N5": 1.858}, "bond_angles_degrees": [96.8, 97.0, 108.7, 115.5, 116.7, 117.4]}, {"atom": "Ga24", "bonds_angstrom": {"N12": 1.896, "N6": 1.941, "N39": 1.978, "O160": 2.152}, "bond_angles_degrees": [76.0, 96.2, 111.0, 113.3, 120.8, 136.5]}, {"atom": "Ga27", "bonds_angstrom": {"N42": 1.867, "N14": 1.87, "N13": 1.919}, "bond_angles_degrees": [113.5, 119.2, 122.5]}, {"atom": "O251", "bonds_angstrom": {"Si206": 1.592, "Si192": 1.67}, "bond_angles_degrees": [124.7]}], "end": [{"atom": "H267", "bonds_angstrom": {"N8": 1.011}}, {"atom": "Si206", "bonds_angstrom": {"O160": 1.609, "O246": 1.622, "O251": 1.629, "Al23": 2.527}, "bond_angles_degrees": [99.0, 105.1, 106.3, 108.5, 116.3, 119.6]}, {"atom": "Al23", "bonds_angstrom": {"N38": 1.861, "N8": 1.875, "N5": 1.904, "Si206": 2.527}, "bond_angles_degrees": [85.7, 91.9, 106.2, 111.6, 113.6, 145.0]}, {"atom": "Ga24", "bonds_angstrom": {"N12": 1.92, "N6": 1.969, "N39": 1.993, "O160": 2.063}, "bond_angles_degrees": [77.4, 97.6, 109.0, 113.2, 117.9, 138.4]}, {"atom": "Ga27", "bonds_angstrom": {"N42": 1.879, "N14": 1.897, "N13": 1.945}, "bond_angles_degrees": [112.1, 115.4, 120.8]}, {"atom": "O251", "bonds_angstrom": {"Si206": 1.629, "Si192": 1.641}, "bond_angles_degrees": [123.0]}]}, "near_atoms_in_HSE06_angstrom": {"start": {"H267": [-0.58, 1.48, 0.4], "N8": [0.29, -1.02, 0.54], "Al23": [-1.02, 0.03, 1.24], "Si206": [-0.76, 1.81, -1.17], "O251": [0.53, 1.09, -1.75], "Ga169": [0.19, -1.64, -1.42], "Ga26": [2.04, -0.44, 1.08], "O170": [-1.47, -1.07, -1.84], "N5": [-2.72, -0.15, 0.51], "O172": [1.91, -1.09, -1.73], "N13": [2.5, 1.36, 0.29], "O160": [-0.83, 3.35, -0.77], "O246": [-2.19, 1.33, -1.62], "Si209": [-2.67, -0.23, -1.29], "Si192": [2.1, 1.58, -1.46], "Ga20": [-0.06, -2.73, 1.33], "N38": [-0.97, 0.36, 3.06], "Ga27": [1.63, 2.78, 1.24], "O255": [1.79, 3.14, -1.57], "N42": [1.2, 2.66, 3.06], "Ga24": [-2.02, 3.7, 0.98], "Al56": [-0.55, 2.15, 3.65], "O253": [3.25, 1.28, -2.54], "N6": [-3.69, 3.02, 0.25], "N39": [-1.84, 3.39, 2.93]}, "top, those over 0.1 Å from the start": {"H267": [0.0, 0.0, 0.0], "Si206": [-0.61, 1.47, -0.76], "Ga169": [0.21, -1.72, -1.53], "O170": [-1.42, -1.01, -1.77], "O160": [-0.39, 2.85, 0.14], "O246": [-2.07, 1.45, -1.46], "Si209": [-2.64, -0.12, -1.26], "Ga27": [1.37, 2.8, 1.12], "Ga24": [-1.95, 3.61, 1.03]}, "end, those over 0.1 Å from the start": {"H267": [0.4, -0.72, -0.24], "N8": [0.38, -0.81, 0.77], "Al23": [-0.97, 0.39, 1.27], "Si206": [-0.68, 1.74, -0.84], "O251": [0.62, 1.09, -1.59], "Ga169": [0.21, -1.9, -2.21], "Ga26": [2.18, -0.32, 1.19], "O170": [-1.35, -1.21, -1.63], "O172": [1.81, -1.27, -1.77], "N13": [2.59, 1.45, 0.32], "O246": [-2.02, 1.27, -1.63], "Si209": [-2.56, -0.23, -1.23], "Si192": [2.14, 1.67, -1.41], "Ga20": [-0.03, -2.61, 1.3], "N38": [-0.94, 0.45, 3.13]}}, "run_times": ["r²SCAN relaxation in our DFT code (266 atoms): 43 s on 16 vCPUs (AMD EPYC).", "r²SCAN single point with a search for lower states in our DFT code, 4 runs (266 atoms): 146 to 211 s each on 16 vCPUs (AMD EPYC, Intel Xeon).", "sketches of the reaction's routes from a model of springs: 8 s on 2 vCPUs (AMD EPYC).", "searches for saddles and their ends with a learned potential, and not DFT (266 atoms): 93 s on one shared H100.", "r²SCAN single point in our DFT code, 4 runs (266 atoms): 52 to 112 s each on 16 vCPUs (AMD EPYC, Intel Xeon).", "r²SCAN relaxation of a reaction's end in our DFT code, 6 runs (266 atoms): 123 to 196 s each on 16 vCPUs (AMD EPYC, Intel Xeon).", "r²SCAN elastic band in our DFT code, 2 runs (266 atoms): 706 to 1,398 s each on 16 vCPUs (AMD EPYC, Intel Xeon).", "HSE06 relaxation in our DFT code (266 atoms): 25 s on one H100.", "HSE06 single point with a search for lower states in our DFT code (266 atoms): 35 s on one H200.", "HSE06 relaxation of a reaction's end in our DFT code, 2 runs (266 atoms): 224 to 387 s each on 16 vCPUs (AMD EPYC, Intel Xeon 6975P-C).", "HSE06 elastic band in our DFT code (266 atoms): 3,906 s on 32 vCPUs (Intel Xeon).", "HSE06 single point with a search for lower states in our DFT code, 3 runs (266 atoms): 38 to 39 s each on one H100.", "HISS single point with a search for lower states in our DFT code, 4 runs (266 atoms): 53 to 73 s each on one H100.", "r²SCAN displacements of hydrogen in our DFT code, 3 runs (266 atoms): 209 to 743 s each on 16 vCPUs (AMD EPYC, Intel Xeon)."]}